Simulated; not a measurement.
{"material": "amorphous B₂O₃ on GaSb", "family": "amorphous insulators on silicon, germanium and other cubic channels", "design": {"channel": "GaSb", "host": "B", "guest": "B", "share": 0.3, "nitrogen": 0}, "what": "one periodic stack of amorphous B₂O₃ and GaSb(001), with two interfaces", "formula": "Ga48B80O132Sb40", "method": "A stack is periodic, with two abrupt interfaces on GaSb(001), and has no native oxide, interlayer, hydrogen or fixed charge. Both of the channel's faces end in Ga. The insulator has just enough extra anions to take the electrons of the faces' cut bonds. The insulator was melted and quenched between the faces by the learned potential PET-MAD, with every mass set to 25 u, under restraints that keep the channel whole, its back bonds free of anions, the anions apart and the film unpolarised. Then r²SCAN relaxed it for up to about eight steps at one k-point, with the channel's inner planes held, and lined up the two sides by the potentials at their atoms. The insulator's edges are medians over 6 cells of the glass alone, which PET-MAD quenched and r²SCAN relaxed. They are from PBE0 with 1/ε∞ of exact exchange, in one snapshot of PET-MAD's zero-point and 300 K vibrations. The channel's edges are HSE06's at r²SCAN's lattice, with the valence edge raised as spin–orbit coupling raises r²SCAN's. The code is our DFT code, but for the channel's lattice and spin–orbit shift and the glass's ε∞, which are VASP's.", "check_against_measurements": {"summary": "This method failed its check, against internal photoemission from one group on 12 channels and photoemission from seven groups on silicon. Between channels, a change in the insulator's conduction edge over the channel's valence edge was 0.68 eV off (root mean square), where 0.5 was allowed and predicting no change gives 0.70. A change of insulator was 0.69 eV off for electrons, against 0.64, and 0.87 for holes, against 0.92. Without silica, both were about twice as far off as predicting no change. Against internal photoemission, the conduction edges of insulators other than silica lay 0.5 eV too low on silicon, on average, and 0.5 eV too high on germanium. Barriers for holes were 0.7 eV too high on average, and Al₂O₃'s and HfO₂'s on silicon 0.9 to 2.3 eV too high. Nine of the alloy channels weren't compared, SiGe among them. The channel's gap, which the barrier for electrons subtracts, is unchecked, as are the density, the permittivity and the bonds.", "properties": {}}, "caveats": ["The potential feels no long-range field, and it sets where the ions near the interface end up, and so the interface's dipole. Melting eight pairs again in r²SCAN moved their mean barriers by up to 0.7 eV, and the standard errors leave that out.", "A stack has a gap if r²SCAN gives it over 0.3 eV at its one k-point. The others are averaged in, and the mean is unsound if they are the majority.", "By our own rule, a cell is partly crystallised if its cations' strongest Bragg peak is over half a perfect crystal's. Glassy ones have 0.15 to 0.4 of it, and some lie between.", "The hybrid's gaps of these glasses can miss those of real films by about 2 eV either way. Silica's is 9.9 eV against a measured 8.9 (Afanas'ev and Stesmans, 2000)."], "this_stack": {"electron_barrier_ev": 5.473, "hole_barrier_ev": 4.394, "r2scan_gap_at_one_k_point_ev": 0.05}, "mean_of_all_stacks": {"electron_barrier_ev": 4.149, "hole_barrier_ev": 5.718, "percent_with_a_gap": 80.0}, "partly_crystallised": false, "strongest_bragg_peak_of_the_cations": 0.119, "mean_atom_of_the_channel_faces": {"bonds_to_insulator_anions": 1.938, "bonds_to_insulator_cations": 0.0, "bonds_along_the_face": 0.125, "share_with_under_four_bonds": 0.125}, "largest_force_left_ev_angstrom": 0.418, "quench_ps": 13.8, "structure_from_learned_potential": {"lattice_angstrom": [[12.272, 0.0, 0.0], [0.0, 12.272, 0.0], [0.0, 0.0, 36.871]], "sites_fractional": [["Ga", 0.0508, 0.019, 0.4265], ["Ga", 0.2385, 0.2489, 0.4097], ["Ga", 0.0109, 0.4988, 0.4212], ["Ga", 0.2858, 0.7737, 0.4251], ["Ga", 0.4772, 0.9648, 0.4162], ["Ga", 0.7478, 0.2552, 0.4], ["Ga", 0.5246, 0.4844, 0.4113], ["Ga", 0.7497, 0.7761, 0.4191], ["Sb", 0.1091, 0.3724, 0.372], ["Sb", 0.3796, 0.1229, 0.375], ["Sb", 0.1368, 0.8725, 0.3803], ["Sb", 0.3727, 0.6165, 0.3803], ["Sb", 0.6244, 0.3777, 0.3611], ["Sb", 0.8843, 0.1104, 0.3743], ["Sb", 0.6159, 0.8677, 0.3719], ["Sb", 0.8743, 0.6284, 0.3814], ["Ga", 0.9896, 0.2421, 0.3314], ["Ga", 0.2495, 0.0002, 0.3343], ["Ga", 0.9998, 0.7516, 0.3368], ["Ga", 0.2482, 0.4997, 0.3349], ["Ga", 0.4927, 0.2429, 0.3298], ["Ga", 0.7496, 0.9978, 0.3331], ["Ga", 0.4907, 0.7367, 0.3337], ["Ga", 0.7617, 0.513, 0.3318], ["Sb", 0.125, 0.125, 0.2912], ["Sb", 0.375, 0.375, 0.2912], ["Sb", 0.125, 0.625, 0.2912], ["Sb", 0.375, 0.875, 0.2912], ["Sb", 0.625, 0.125, 0.2912], ["Sb", 0.875, 0.375, 0.2912], ["Sb", 0.625, 0.625, 0.2912], ["Sb", 0.875, 0.875, 0.2912], ["Ga", 0.0, 0.0, 0.2496], ["Ga", 0.25, 0.25, 0.2496], ["Ga", 0.0, 0.5, 0.2496], ["Ga", 0.25, 0.75, 0.2496], ["Ga", 0.5, 0.0, 0.2496], ["Ga", 0.75, 0.25, 0.2496], ["Ga", 0.5, 0.5, 0.2496], ["Ga", 0.75, 0.75, 0.2496], ["Sb", 0.125, 0.375, 0.208], ["Sb", 0.375, 0.125, 0.208], ["Sb", 0.125, 0.875, 0.208], ["Sb", 0.375, 0.625, 0.208], ["Sb", 0.625, 0.375, 0.208], ["Sb", 0.875, 0.125, 0.208], ["Sb", 0.625, 0.875, 0.208], ["Sb", 0.875, 0.625, 0.208], ["Ga", 0.0, 0.25, 0.1664], ["Ga", 0.25, 0.0, 0.1664], ["Ga", 0.0, 0.75, 0.1664], ["Ga", 0.25, 0.5, 0.1664], ["Ga", 0.5, 0.25, 0.1664], ["Ga", 0.75, 0.0, 0.1664], ["Ga", 0.5, 0.75, 0.1664], ["Ga", 0.75, 0.5, 0.1664], ["Sb", 0.125, 0.125, 0.1248], ["Sb", 0.375, 0.375, 0.1248], ["Sb", 0.125, 0.625, 0.1248], ["Sb", 0.375, 0.875, 0.1248], ["Sb", 0.625, 0.125, 0.1248], ["Sb", 0.875, 0.375, 0.1248], ["Sb", 0.625, 0.625, 0.1248], ["Sb", 0.875, 0.875, 0.1248], ["Ga", 0.9999, 0.0, 0.0845], ["Ga", 0.2458, 0.2567, 0.0833], ["Ga", 0.0016, 0.4965, 0.0825], ["Ga", 0.2595, 0.74, 0.0838], ["Ga", 0.5, 0.9982, 0.0832], ["Ga", 0.757, 0.249, 0.0824], ["Ga", 0.4937, 0.5028, 0.0821], ["Ga", 0.7496, 0.752, 0.0837], ["Sb", 0.12, 0.3727, 0.0387], ["Sb", 0.3857, 0.1392, 0.045], ["Sb", 0.1281, 0.8668, 0.0467], ["Sb", 0.3879, 0.6379, 0.0391], ["Sb", 0.6292, 0.3803, 0.0425], ["Sb", 0.8618, 0.1031, 0.0447], ["Sb", 0.6297, 0.8768, 0.042], ["Sb", 0.8758, 0.6261, 0.0435], ["Ga", 0.9966, 0.2146, 0.0061], ["Ga", 0.2298, 0.0283, 0.0166], ["Ga", 0.9818, 0.7737, 0.0043], ["Ga", 0.2765, 0.4889, 0.0038], ["Ga", 0.5373, 0.2329, 0.0013], ["Ga", 0.7673, 0.9285, 0.9881], ["Ga", 0.5915, 0.7275, 0.9904], ["Ga", 0.6999, 0.5581, 0.0081], ["B", 0.0626, 0.2778, 0.7813], ["B", 0.2982, 0.0208, 0.7946], ["O", 0.1397, 0.7909, 0.7603], ["O", 0.709, 0.0276, 0.6867], ["B", 0.5416, 0.1808, 0.6522], ["B", 0.1727, 0.8757, 0.7808], ["O", 0.5035, 0.6533, 0.8871], ["B", 0.2971, 0.5899, 0.9249], ["O", 0.0413, 0.4347, 0.5241], ["O", 0.3387, 0.5599, 0.8928], ["O", 0.9081, 0.623, 0.8372], ["O", 0.1442, 0.3462, 0.7708], ["B", 0.8986, 0.6569, 0.5453], ["B", 0.8438, 0.3824, 0.4558], ["O", 0.9691, 0.2007, 0.5672], ["O", 0.9103, 0.0681, 0.7305], ["O", 0.8153, 0.8843, 0.4442], ["O", 0.2971, 0.2339, 0.7746], ["B", 0.6523, 0.0898, 0.4478], ["O", 0.0173, 0.2869, 0.8154], ["O", 0.4494, 0.2045, 0.4592], ["O", 0.1482, 0.7149, 0.6261], ["O", 0.5454, 0.8622, 0.5191], ["B", 0.0169, 0.6507, 0.7095], ["B", 0.4858, 0.7761, 0.5316], ["O", 0.5683, 0.409, 0.7653], ["O", 0.6424, 0.2269, 0.6476], ["O", 0.2375, 0.872, 0.5754], ["O", 0.1328, 0.5956, 0.5032], ["B", 0.8391, 0.9894, 0.4517], ["O", 0.6327, 0.2042, 0.4388], ["B", 0.0571, 0.5466, 0.5236], ["B", 0.6522, 0.6109, 0.7037], ["B", 0.9745, 0.5635, 0.8144], ["B", 0.5803, 0.3036, 0.7691], ["O", 0.3532, 0.0814, 0.6121], ["O", 0.5726, 0.018, 0.4509], ["O", 0.8895, 0.9697, 0.6768], ["O", 0.1094, 0.9048, 0.8104], ["B", 0.3977, 0.1856, 0.7786], ["B", 0.3546, 0.1838, 0.6281], ["B", 0.2734, 0.9327, 0.9366], ["O", 0.52, 0.1006, 0.5792], ["B", 0.337, 0.5237, 0.6661], ["B", 0.5491, 0.5208, 0.7552], ["B", 0.5368, 0.1441, 0.5465], ["B", 0.5366, 0.9024, 0.7466], ["O", 0.8444, 0.1649, 0.7804], ["B", 0.0128, 0.3727, 0.8383], ["B", 0.4144, 0.6122, 0.8695], ["O", 0.7749, 0.0484, 0.9597], ["B", 0.7802, 0.9487, 0.6759], ["B", 0.8904, 0.2208, 0.5397], ["B", 0.6942, 0.8313, 0.842], ["B", 0.7321, 0.1637, 0.7776], ["O", 0.0712, 0.2571, 0.6381], ["B", 0.4024, 0.1662, 0.4899], ["B", 0.9132, 0.692, 0.9419], ["O", 0.9342, 0.4458, 0.6427], ["B", 0.8492, 0.7094, 0.8229], ["O", 0.146, 0.1549, 0.5886], ["O", 0.4347, 0.4878, 0.6545], ["O", 0.474, 0.723, 0.9614], ["O", 0.6405, 0.3747, 0.5285], ["O", 0.9423, 0.0225, 0.459], ["B", 0.7024, 0.2915, 0.5415], ["B", 0.5084, 0.5908, 0.5543], ["O", 0.9756, 0.5663, 0.6902], ["O", 0.8041, 0.2964, 0.5524], ["O", 0.3813, 0.7128, 0.7817], ["O", 0.8339, 0.1156, 0.5295], ["O", 0.3761, 0.3843, 0.9926], ["B", 0.9783, 0.3738, 0.5022], ["O", 0.6513, 0.1824, 0.5403], ["B", 0.145, 0.986, 0.8325], ["O", 0.3929, 0.6152, 0.8346], ["O", 0.744, 0.8544, 0.6614], ["O", 0.0315, 0.4774, 0.8275], ["O", 0.5289, 0.0871, 0.6717], ["O", 0.4497, 0.2294, 0.6387], ["O", 0.7441, 0.2416, 0.9624], ["O", 0.9968, 0.4663, 0.9276], ["O", 0.2352, 0.0074, 0.9629], ["B", 0.3845, 0.3221, 0.9619], ["O", 0.843, 0.3518, 0.4214], ["O", 0.9458, 0.71, 0.7306], ["B", 0.2121, 0.091, 0.4686], ["O", 0.5813, 0.3848, 0.6762], ["O", 0.103, 0.5315, 0.6421], ["B", 0.0651, 0.1497, 0.563], ["B", 0.7304, 0.0925, 0.5319], ["O", 0.8507, 0.7724, 0.9261], ["O", 0.8971, 0.2684, 0.666], ["O", 0.2833, 0.5958, 0.6446], ["O", 0.7128, 0.7046, 0.4683], ["O", 0.2938, 0.4886, 0.6987], ["O", 0.1254, 0.6773, 0.7083], ["O", 0.7388, 0.8242, 0.5192], ["O", 0.9393, 0.2735, 0.5071], ["B", 0.3847, 0.7592, 0.748], ["B", 0.0522, 0.7486, 0.6122], ["O", 0.2449, 0.5074, 0.9457], ["O", 0.7671, 0.6862, 0.6332], ["O", 0.9439, 0.4272, 0.4681], ["O", 0.1025, 0.8985, 0.5301], ["O", 0.1536, 0.3843, 0.9038], ["O", 0.4202, 0.9383, 0.5758], ["O", 0.4661, 0.8237, 0.7356], ["O", 0.9401, 0.2669, 0.9644], ["O", 0.0933, 0.0731, 0.9246], ["B", 0.6516, 0.8932, 0.5208], ["B", 0.1767, 0.6143, 0.6394], ["O", 0.8184, 0.4089, 0.9479], ["O", 0.6169, 0.5877, 0.4315], ["O", 0.5845, 0.899, 0.7802], ["B", 0.4271, 0.0403, 0.5893], ["O", 0.221, 0.9368, 0.9044], ["O", 0.5972, 0.8021, 0.8585], ["O", 0.3192, 0.4199, 0.7583], ["B", 0.3423, 0.8661, 0.5645], ["O", 0.4597, 0.1547, 0.5215], ["O", 0.6704, 0.0012, 0.5274], ["O", 0.0893, 0.0088, 0.8642], ["O", 0.6719, 0.0732, 0.7851], ["O", 0.9962, 0.6059, 0.5481], ["O", 0.2394, 0.7078, 0.4663], ["O", 0.988, 0.3546, 0.8743], ["O", 0.7604, 0.073, 0.4532], ["B", 0.5365, 0.2652, 0.448], ["O", 0.2968, 0.692, 0.9389], ["B", 0.3579, 0.478, 0.7291], ["B", 0.1414, 0.0734, 0.9571], ["O", 0.9018, 0.8964, 0.0035], ["O", 0.2996, 0.1233, 0.488], ["O", 0.0506, 0.8239, 0.5849], ["O", 0.6959, 0.8136, 0.9607], ["B", 0.1337, 0.0068, 0.897], ["B", 0.7454, 0.7436, 0.6645], ["B", 0.5996, 0.0304, 0.6934], ["O", 0.685, 0.2598, 0.7689], ["O", 0.3047, 0.324, 0.9351], ["B", 0.1573, 0.2143, 0.6199], ["B", 0.189, 0.7377, 0.7313], ["B", 0.7396, 0.765, 0.9298], ["O", 0.011, 0.1179, 0.6771], ["O", 0.0249, 0.1982, 0.7587], ["B", 0.3808, 0.7607, 0.9485], ["O", 0.496, 0.2309, 0.7763], ["O", 0.8374, 0.6863, 0.5741], ["B", 0.7698, 0.7349, 0.5008], ["O", 0.266, 0.934, 0.7735], ["O", 0.6552, 0.5364, 0.4938], ["O", 0.5366, 0.6762, 0.5343], ["O", 0.8606, 0.5916, 0.9443], ["O", 0.2971, 0.7427, 0.7252], ["B", 0.6558, 0.9702, 0.7964], ["B", 0.3025, 0.3598, 0.4767], ["O", 0.259, 0.2361, 0.6333], ["O", 0.9553, 0.7116, 0.6257], ["B", 0.893, 0.4869, 0.9389], ["O", 0.1534, 0.0012, 0.4796], ["B", 0.5347, 0.4855, 0.6698], ["O", 0.643, 0.5714, 0.7376], ["O", 0.2367, 0.0449, 0.8253], ["O", 0.2711, 0.3579, 0.4431], ["O", 0.5263, 0.5807, 0.7894], ["O", 0.7571, 0.3773, 0.4785], ["O", 0.8538, 0.6709, 0.5107], ["B", 0.6832, 0.4308, 0.4996], ["B", 0.926, 0.1456, 0.7566], ["B", 0.0434, 0.4024, 0.9018], ["O", 0.5308, 0.3726, 0.4455], ["B", 0.1325, 0.8627, 0.5638], ["O", 0.7224, 0.6974, 0.6969], ["B", 0.9935, 0.2149, 0.66], ["O", 0.1043, 0.5981, 0.4389], ["B", 0.1129, 0.998, 0.5152], ["B", 0.9364, 0.0546, 0.6949], ["O", 0.6301, 0.1199, 0.9941], ["O", 0.1674, 0.1358, 0.4376], ["B", 0.7166, 0.1347, 0.9711], ["O", 0.1168, 0.1216, 0.9893], ["O", 0.5579, 0.9853, 0.7236], ["B", 0.2341, 0.404, 0.9273], ["O", 0.0072, 0.7133, 0.9595], ["O", 0.5924, 0.5787, 0.6742], ["B", 0.6604, 0.3332, 0.6572], ["O", 0.7778, 0.7587, 0.8454], ["B", 0.4399, 0.6359, 0.8004], ["B", 0.8374, 0.3007, 0.9574], ["O", 0.7545, 0.3861, 0.6483], ["B", 0.8623, 0.3665, 0.6519], ["O", 0.3804, 0.7838, 0.5427], ["O", 0.3312, 0.3584, 0.5085], ["B", 0.6589, 0.603, 0.4641], ["O", 0.0906, 0.0935, 0.5314], ["O", 0.3778, 0.8815, 0.4379], ["O", 0.9833, 0.5919, 0.7789], ["O", 0.4881, 0.5145, 0.574], ["O", 0.4551, 0.5284, 0.7303], ["O", 0.7082, 0.9307, 0.8267], ["B", 0.2544, 0.3347, 0.7665], ["B", 0.9293, 0.6826, 0.7653], ["O", 0.8624, 0.7414, 0.7878], ["O", 0.4664, 0.2509, 0.9586], ["B", 0.8538, 0.6959, 0.6109], ["B", 0.5907, 0.7205, 0.8836], ["B", 0.1588, 0.6333, 0.4688], ["B", 0.0055, 0.5158, 0.6583], ["O", 0.3574, 0.8713, 0.9473], ["O", 0.391, 0.0755, 0.7873], ["O", 0.6716, 0.7065, 0.9089]]}, "structure_after_r2scan": {"lattice_angstrom": [[12.272, 0.0, 0.0], [0.0, 12.272, 0.0], [0.0, 0.0, 36.871]], "sites_fractional": [["Ga", 0.0753, 0.0007, 0.4371], ["Ga", 0.2381, 0.2446, 0.4102], ["Ga", 0.0115, 0.507, 0.4197], ["Ga", 0.2894, 0.772, 0.4232], ["Ga", 0.4761, 0.9722, 0.4158], ["Ga", 0.749, 0.249, 0.4003], ["Ga", 0.5306, 0.4837, 0.4103], ["Ga", 0.7509, 0.7854, 0.4181], ["Sb", 0.1065, 0.3701, 0.3733], ["Sb", 0.3798, 0.1254, 0.3742], ["Sb", 0.138, 0.8755, 0.381], ["Sb", 0.3743, 0.613, 0.3802], ["Sb", 0.6307, 0.3765, 0.3607], ["Sb", 0.8808, 0.1044, 0.3735], ["Sb", 0.6136, 0.8701, 0.3716], ["Sb", 0.8734, 0.634, 0.3817], ["Ga", 0.987, 0.2392, 0.3319], ["Ga", 0.2495, 0.0016, 0.3342], ["Ga", 0.0003, 0.7538, 0.337], ["Ga", 0.2464, 0.497, 0.3352], ["Ga", 0.495, 0.2449, 0.3296], ["Ga", 0.7465, 0.9962, 0.3324], ["Ga", 0.4907, 0.7359, 0.3338], ["Ga", 0.7646, 0.5153, 0.3318], ["Sb", 0.125, 0.125, 0.2912], ["Sb", 0.375, 0.375, 0.2912], ["Sb", 0.125, 0.625, 0.2912], ["Sb", 0.375, 0.875, 0.2912], ["Sb", 0.625, 0.125, 0.2912], ["Sb", 0.875, 0.375, 0.2912], ["Sb", 0.625, 0.625, 0.2912], ["Sb", 0.875, 0.875, 0.2912], ["Ga", 0.0, 0.0, 0.2496], ["Ga", 0.25, 0.25, 0.2496], ["Ga", 0.0, 0.5, 0.2496], ["Ga", 0.25, 0.75, 0.2496], ["Ga", 0.5, 0.0, 0.2496], ["Ga", 0.75, 0.25, 0.2496], ["Ga", 0.5, 0.5, 0.2496], ["Ga", 0.75, 0.75, 0.2496], ["Sb", 0.125, 0.375, 0.208], ["Sb", 0.375, 0.125, 0.208], ["Sb", 0.125, 0.875, 0.208], ["Sb", 0.375, 0.625, 0.208], ["Sb", 0.625, 0.375, 0.208], ["Sb", 0.875, 0.125, 0.208], ["Sb", 0.625, 0.875, 0.208], ["Sb", 0.875, 0.625, 0.208], ["Ga", 0.0, 0.25, 0.1664], ["Ga", 0.25, 0.0, 0.1664], ["Ga", 0.0, 0.75, 0.1664], ["Ga", 0.25, 0.5, 0.1664], ["Ga", 0.5, 0.25, 0.1664], ["Ga", 0.75, 0.0, 0.1664], ["Ga", 0.5, 0.75, 0.1664], ["Ga", 0.75, 0.5, 0.1664], ["Sb", 0.125, 0.125, 0.1248], ["Sb", 0.375, 0.375, 0.1248], ["Sb", 0.125, 0.625, 0.1248], ["Sb", 0.375, 0.875, 0.1248], ["Sb", 0.625, 0.125, 0.1248], ["Sb", 0.875, 0.375, 0.1248], ["Sb", 0.625, 0.625, 0.1248], ["Sb", 0.875, 0.875, 0.1248], ["Ga", 0.0001, 0.9967, 0.0846], ["Ga", 0.2452, 0.2573, 0.0834], ["Ga", 0.0, 0.4975, 0.0824], ["Ga", 0.2593, 0.7411, 0.084], ["Ga", 0.5002, 0.9982, 0.0828], ["Ga", 0.7486, 0.2534, 0.0819], ["Ga", 0.4954, 0.5017, 0.082], ["Ga", 0.7497, 0.7524, 0.083], ["Sb", 0.1188, 0.3723, 0.0381], ["Sb", 0.3839, 0.1395, 0.0446], ["Sb", 0.1272, 0.8666, 0.0452], ["Sb", 0.3951, 0.6459, 0.0395], ["Sb", 0.6236, 0.3799, 0.0393], ["Sb", 0.8632, 0.1055, 0.0445], ["Sb", 0.6344, 0.8821, 0.0404], ["Sb", 0.8771, 0.6273, 0.0423], ["Ga", 0.0002, 0.2141, 0.0031], ["Ga", 0.229, 0.0282, 0.0159], ["Ga", 0.9805, 0.7778, 0.0025], ["Ga", 0.2768, 0.4958, 0.0084], ["Ga", 0.5234, 0.234, 0.9976], ["Ga", 0.7656, 0.9324, 0.983], ["Ga", 0.5979, 0.7252, 0.9876], ["Ga", 0.707, 0.5541, 0.0044], ["B", 0.0728, 0.2852, 0.7923], ["B", 0.3371, 0.0376, 0.7822], ["O", 0.1631, 0.8133, 0.7534], ["O", 0.7316, 0.0348, 0.6685], ["B", 0.5384, 0.1847, 0.6582], ["B", 0.2062, 0.8948, 0.7733], ["O", 0.4954, 0.6667, 0.8821], ["B", 0.29, 0.6065, 0.9213], ["O", 0.0528, 0.451, 0.5158], ["O", 0.3222, 0.5881, 0.8867], ["O", 0.8617, 0.6352, 0.8235], ["O", 0.1573, 0.3491, 0.7814], ["B", 0.8776, 0.6532, 0.5468], ["B", 0.8372, 0.3938, 0.4541], ["O", 0.9808, 0.2402, 0.564], ["O", 0.9181, 0.0903, 0.7356], ["O", 0.8334, 0.8882, 0.4403], ["O", 0.3063, 0.2437, 0.7638], ["B", 0.6563, 0.0865, 0.4481], ["O", 0.0267, 0.3061, 0.8258], ["O", 0.4457, 0.1993, 0.4526], ["O", 0.1503, 0.6868, 0.6123], ["O", 0.5664, 0.8762, 0.5438], ["B", 0.02, 0.6875, 0.7053], ["B", 0.5004, 0.7898, 0.5504], ["O", 0.6086, 0.4361, 0.7633], ["O", 0.6319, 0.2406, 0.6512], ["O", 0.2228, 0.8816, 0.568], ["O", 0.1016, 0.6365, 0.5021], ["B", 0.8477, 0.9931, 0.451], ["O", 0.6348, 0.2003, 0.4375], ["B", 0.0433, 0.5629, 0.5209], ["B", 0.6488, 0.6398, 0.7087], ["B", 0.935, 0.5811, 0.802], ["B", 0.5958, 0.3288, 0.7666], ["O", 0.3463, 0.1018, 0.6146], ["O", 0.579, 0.012, 0.4498], ["O", 0.9192, 0.007, 0.6785], ["O", 0.1555, 0.9232, 0.8054], ["B", 0.4128, 0.209, 0.7651], ["B", 0.346, 0.1941, 0.6363], ["B", 0.2963, 0.9417, 0.9363], ["O", 0.4969, 0.1422, 0.5765], ["B", 0.3431, 0.5208, 0.6609], ["B", 0.5505, 0.5339, 0.7561], ["B", 0.5433, 0.1669, 0.5449], ["B", 0.5581, 0.896, 0.7348], ["O", 0.846, 0.1749, 0.7869], ["B", 0.9913, 0.406, 0.836], ["B", 0.4006, 0.6384, 0.8649], ["O", 0.7738, 0.0586, 0.958], ["B", 0.8183, 0.9643, 0.6725], ["B", 0.897, 0.2475, 0.5375], ["B", 0.6614, 0.8536, 0.8361], ["B", 0.7357, 0.1736, 0.779], ["O", 0.0605, 0.2805, 0.6368], ["B", 0.41, 0.1857, 0.4898], ["B", 0.9076, 0.7012, 0.9404], ["O", 0.9139, 0.4765, 0.645], ["B", 0.8137, 0.7293, 0.8105], ["O", 0.1572, 0.2017, 0.5875], ["O", 0.4499, 0.5112, 0.6556], ["O", 0.4822, 0.7167, 0.9575], ["O", 0.6384, 0.3853, 0.5269], ["O", 0.9494, 0.0319, 0.459], ["B", 0.707, 0.31, 0.5415], ["B", 0.4946, 0.5926, 0.5559], ["O", 0.9687, 0.6019, 0.6895], ["O", 0.8109, 0.3246, 0.5487], ["O", 0.3965, 0.7344, 0.7735], ["O", 0.8446, 0.1388, 0.5318], ["O", 0.3736, 0.4011, 0.989], ["B", 0.9799, 0.3914, 0.4969], ["O", 0.6626, 0.1999, 0.5466], ["B", 0.1988, 0.0044, 0.8261], ["O", 0.3778, 0.6546, 0.83], ["O", 0.8094, 0.8572, 0.6655], ["O", 0.9777, 0.4826, 0.81], ["O", 0.5422, 0.0814, 0.6721], ["O", 0.4378, 0.2306, 0.6521], ["O", 0.7359, 0.2511, 0.9628], ["O", 0.9878, 0.4727, 0.9334], ["O", 0.2447, 0.0082, 0.9623], ["B", 0.3672, 0.331, 0.9604], ["O", 0.8419, 0.3449, 0.4222], ["O", 0.9567, 0.7592, 0.7253], ["B", 0.2325, 0.0872, 0.4733], ["O", 0.5762, 0.3924, 0.6845], ["O", 0.0969, 0.5298, 0.6464], ["B", 0.0785, 0.1932, 0.5615], ["B", 0.7437, 0.1114, 0.5393], ["O", 0.8474, 0.7737, 0.9202], ["O", 0.8949, 0.2986, 0.6699], ["O", 0.2818, 0.5691, 0.6344], ["O", 0.7037, 0.7165, 0.4677], ["O", 0.2955, 0.4872, 0.6933], ["O", 0.1298, 0.7043, 0.7012], ["O", 0.7399, 0.8432, 0.5157], ["O", 0.9393, 0.2923, 0.5024], ["B", 0.3973, 0.7691, 0.7383], ["B", 0.0523, 0.7314, 0.6052], ["O", 0.2399, 0.5224, 0.9402], ["O", 0.7728, 0.6916, 0.6385], ["O", 0.9368, 0.4462, 0.4647], ["O", 0.0648, 0.9473, 0.5382], ["O", 0.1375, 0.4031, 0.9012], ["O", 0.3853, 0.9892, 0.5648], ["O", 0.4782, 0.828, 0.7229], ["O", 0.9323, 0.2686, 0.9637], ["O", 0.1218, 0.083, 0.9192], ["B", 0.667, 0.9084, 0.5331], ["B", 0.1754, 0.5949, 0.6326], ["O", 0.8142, 0.423, 0.9592], ["O", 0.6165, 0.594, 0.4296], ["O", 0.5808, 0.9098, 0.7708], ["B", 0.4064, 0.0776, 0.5854], ["O", 0.2603, 0.9536, 0.9019], ["O", 0.5751, 0.8308, 0.8588], ["O", 0.3083, 0.4368, 0.7544], ["B", 0.3311, 0.8923, 0.5634], ["O", 0.5044, 0.1679, 0.5116], ["O", 0.6926, 0.0146, 0.5403], ["O", 0.1473, 0.0345, 0.8577], ["O", 0.6768, 0.0804, 0.7735], ["O", 0.9725, 0.5965, 0.5476], ["O", 0.2294, 0.7244, 0.4653], ["O", 0.9679, 0.4295, 0.8718], ["O", 0.7645, 0.0711, 0.4543], ["B", 0.5354, 0.2606, 0.4448], ["O", 0.2992, 0.7046, 0.9383], ["B", 0.357, 0.4756, 0.7237], ["B", 0.1544, 0.0765, 0.9538], ["O", 0.8979, 0.8983, 0.9995], ["O", 0.3233, 0.1075, 0.4913], ["O", 0.0421, 0.8166, 0.5815], ["O", 0.6951, 0.8173, 0.9563], ["B", 0.1763, 0.0245, 0.8923], ["B", 0.7664, 0.7555, 0.6694], ["B", 0.6306, 0.0217, 0.6832], ["O", 0.6891, 0.2728, 0.7761], ["O", 0.2801, 0.3328, 0.936], ["B", 0.1548, 0.2423, 0.6224], ["B", 0.2015, 0.7553, 0.7239], ["B", 0.7363, 0.7709, 0.9245], ["O", 0.0226, 0.1659, 0.6866], ["O", 0.0341, 0.2024, 0.771], ["B", 0.39, 0.7644, 0.9477], ["O", 0.4976, 0.2768, 0.7613], ["O", 0.8208, 0.6827, 0.5766], ["B", 0.7584, 0.7451, 0.5009], ["O", 0.2966, 0.9527, 0.7618], ["O", 0.6344, 0.5508, 0.4932], ["O", 0.5453, 0.6866, 0.5507], ["O", 0.8516, 0.603, 0.9471], ["O", 0.3091, 0.7451, 0.7167], ["B", 0.6472, 0.9838, 0.7881], ["B", 0.3124, 0.3379, 0.475], ["O", 0.2498, 0.2474, 0.6417], ["O", 0.9591, 0.6966, 0.622], ["B", 0.8868, 0.498, 0.9456], ["O", 0.1598, 0.0058, 0.4859], ["B", 0.529, 0.4995, 0.6837], ["O", 0.6209, 0.6201, 0.744], ["O", 0.2906, 0.0592, 0.8156], ["O", 0.2634, 0.3603, 0.4458], ["O", 0.4872, 0.5652, 0.7873], ["O", 0.7485, 0.4054, 0.4751], ["O", 0.8323, 0.6727, 0.5127], ["B", 0.6733, 0.4477, 0.4984], ["B", 0.933, 0.1572, 0.765], ["B", 0.0304, 0.4338, 0.9017], ["O", 0.5313, 0.3695, 0.4435], ["B", 0.1135, 0.8794, 0.5629], ["O", 0.7213, 0.7242, 0.7013], ["B", 0.9939, 0.2502, 0.6644], ["O", 0.1168, 0.5913, 0.4385], ["B", 0.1086, 0.0308, 0.5198], ["B", 0.9529, 0.0896, 0.7005], ["O", 0.6166, 0.122, 0.9882], ["O", 0.1878, 0.1287, 0.4413], ["B", 0.7094, 0.1415, 0.9691], ["O", 0.1174, 0.12, 0.9854], ["O", 0.6192, 0.9476, 0.7098], ["B", 0.2191, 0.4185, 0.9254], ["O", 0.003, 0.724, 0.9565], ["O", 0.6054, 0.5857, 0.6809], ["B", 0.6489, 0.3469, 0.6621], ["O", 0.7311, 0.7692, 0.8308], ["B", 0.4253, 0.6507, 0.7957], ["B", 0.8306, 0.3088, 0.9615], ["O", 0.7409, 0.3995, 0.65], ["B", 0.8494, 0.3914, 0.6548], ["O", 0.3919, 0.8001, 0.5564], ["O", 0.3589, 0.2975, 0.5024], ["B", 0.6494, 0.6147, 0.4632], ["O", 0.1099, 0.1353, 0.5301], ["O", 0.3764, 0.8844, 0.4352], ["O", 0.9676, 0.6268, 0.77], ["O", 0.4522, 0.5037, 0.5583], ["O", 0.4662, 0.5102, 0.7225], ["O", 0.6773, 0.9557, 0.8226], ["B", 0.2576, 0.3442, 0.7655], ["B", 0.9226, 0.7235, 0.7579], ["O", 0.8478, 0.7778, 0.779], ["O", 0.4431, 0.2529, 0.9565], ["B", 0.8508, 0.6908, 0.6128], ["B", 0.5788, 0.7391, 0.88], ["B", 0.1499, 0.6485, 0.4682], ["B", 0.9943, 0.5385, 0.6598], ["O", 0.3758, 0.8768, 0.9486], ["O", 0.423, 0.098, 0.7702], ["O", 0.6672, 0.7205, 0.9019]]}, "definitions": "The barrier for holes is the channel's valence edge less the insulator's, and that for electrons is the insulator's conduction edge less the channel's. By our own rule, the glass's valence edge passes over one filled level for every 20 anions, which in oxides usually puts it 0.2 to 0.7 eV under the highest, and with nitrogen can put it further. Its conduction edge passes over up to as many empty levels that are spread over fewer than ten atoms.", "run_times": ["r²SCAN and HSE06 on the channel's crystal in our DFT code (8 atoms): 64 s on 16 vCPUs (AMD EPYC).", "melt, quench and vibrations of the glass with PET-MAD, 6 runs (130 atoms): 1,594 to 1,760 s each on 4 vCPUs (Intel Xeon).", "r²SCAN relaxation of the glass in our DFT code, 6 runs (130 atoms): 505 to 1,236 s each on 16 vCPUs (AMD EPYC, Intel Xeon).", "levels of the glass in our DFT code, once with HSE06 and twice with dielectric-dependent PBE0, 6 runs (130 atoms): 222 to 370 s each on 16 vCPUs (AMD EPYC, Intel Xeon).", "melt and quench of the insulator on the channel with PET-MAD, 10 runs (300 atoms): 920 to 3,719 s each on 16 vCPUs (AMD EPYC, Intel Xeon).", "r²SCAN relaxation of the stack in our DFT code, 10 runs (300 atoms): 306 to 922 s each on 16 vCPUs (AMD EPYC, Intel Xeon)."]}